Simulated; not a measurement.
{"material": "amorphous Al₅₂Nb₂₅Ta₂₃ oxide", "family": "amorphous high-κ oxides", "design": {"base": "Al", "second": "Nb", "second_percent": 25, "third": "Ta", "third_percent": 23, "fourth": null, "fourth_percent": 0, "nitrogen": 0}, "nominal_atomic_percent": {"Al": 17.45, "Nb": 8.39, "O": 66.44, "Ta": 7.72}, "method": "One cell of this glass, which learned potentials quenched from the melt and DFT then relaxed. One cell's values scatter about the glass's. Springs kept the hot anions from pairing. So fast a quench leaves more disorder than a real glass has, and the composition may really crystallise or unmix. VASP then calculated the cells in r²SCAN+rVV10 at one k-point, without spin. A cell counts as relaxed if no force is over 0.15 eV/Å. A learned potential proposes how the ions follow a strain or a field, and directions in which it slides are pinned. That can leave one cell's modulus a fifth too high. The moduli are Voigt's averages, an upper bound. Neighbours are counted within 1.32 times the cation's usual distance to its three nearest anions, and their means are over the cations. The mean bond length averages each kind of bond's median. The formation energy is from the elements' crystals and molecules, whose runs had their own cutoff and k-meshes, with no correction. The electrons' responses are plain r²SCAN's. The spectrum is of independent electrons on a finer mesh, with the empty bands raised by HSE06's shift. Tauc's line is fitted where α is 30,000 to 200,000 per cm, and no gap is given where it ends well below the cells' lowest transitions. The index is at 633 nm, from ε∞ in a finite field, with that spectrum's dispersion.", "check_against_measurements": {"summary": "Against measurements on dense films and bulk glasses of oxides and oxynitrides, this method's mean error, and its root-mean-square error in a change, were: density 1% low and 5% (45 cases); Young's modulus 18% low and 21% (29 cases); index 1% high and 3% (34 cases); dielectric constant κ 3% low and 37% (76 cases); Tauc gap 13% low and 23% (31 cases, and 1 with no value). Over amorphous materials of all sorts, they were 1% high and 2% for 50 bond lengths, and 1% high and 13% for 53 coordination numbers. No formation energy or thermal conductivity was compared.", "properties": {"density": {"bar": "met", "least_change_taken_as_resolved": "12%"}, "Young's modulus": {"bar": "missed, with an error in a change of 21% (23% among films), against a bar of 11% and 64% for predicting no change", "least_change_taken_as_resolved": "26%"}, "refractive index": {"bar": "missed, with an error in a change of 4.1% among films, against a bar of 3.5% and 19% for predicting no change", "least_change_taken_as_resolved": "7%"}, "dielectric constant κ": {"bar": "missed, with an error in a change of 37% (45% among films), against a bar of 15% and 90% for predicting no change", "least_change_taken_as_resolved": "57%"}, "Tauc gap": {"bar": "missed, with an error in a change of 23%, against a bar of 9% and 39% for predicting no change", "least_change_taken_as_resolved": "26%"}, "mean bond length": {"bar": "missed, with an error in a change of 2.7% among films, against a bar of 2% and 22% for predicting no change", "least_change_taken_as_resolved": "4%"}, "mean coordination number": {"bar": "missed, with an error in a change of 13% (15% among films), against a bar of 10% and 69% for predicting no change", "least_change_taken_as_resolved": "17%"}}}, "atoms_in_the_cell": {"Al": 18, "Nb": 8, "O": 67, "Ta": 8}, "density_g_per_cm3": 4.877, "youngs_modulus_gpa": 87.108, "mean_coordination": 5.0, "mean_bond_length_angstrom": 1.882, "formation_energy_ev_per_atom": -3.059, "bulk_modulus_gpa": 95.453, "shear_modulus_gpa": 32.312, "failures": [], "structure_from_the_learned_potential": {"cubic_cell_side_angstrom": 10.859, "positions_angstrom": {"Al": [[9.179, 7.195, 6.485], [1.568, 7.126, 5.026], [6.025, 4.191, 4.81], [0.946, 4.643, 0.6], [10.144, 8.817, 4.454], [3.947, 5.796, 4.102], [3.887, 5.477, 1.327], [0.701, 4.505, 3.706], [3.252, 2.908, 3.331], [10.439, 5.001, 8.714], [7.415, 6.737, 4.326], [3.339, 2.458, 0.714], [9.084, 0.028, 1.684], [1.504, 2.336, 9.482], [6.419, 9.382, 2.62], [6.172, 1.684, 6.201], [2.03, 7.282, 10.562], [0.764, 7.731, 7.748]], "Nb": [[2.648, 2.226, 6.235], [4.686, 8.684, 4.975], [7.384, 9.963, 7.968], [8.975, 5.303, 1.32], [2.612, 5.238, 7.943], [3.998, 8.73, 8.458], [7.244, 7.968, 10.392], [5.583, 5.078, 9.282]], "O": [[0.118, 7.965, 5.985], [10.068, 10.459, 5.134], [4.104, 10.582, 8.581], [8.133, 6.038, 2.793], [1.096, 0.165, 3.358], [1.176, 4.036, 8.658], [7.516, 10.729, 2.578], [0.726, 7.896, 0.681], [2.335, 5.764, 0.523], [8.198, 8.499, 7.261], [1.479, 2.967, 3.624], [5.81, 5.921, 4.751], [3.586, 3.841, 1.829], [4.34, 3.994, 4.284], [0.826, 1.732, 5.942], [4.86, 9.967, 3.207], [6.758, 3.384, 6.265], [8.814, 7.769, 4.79], [5.171, 5.437, 0.134], [8.399, 0.976, 0.178], [9.48, 1.444, 2.782], [7.463, 3.742, 3.845], [4.992, 2.425, 10.734], [2.442, 8.587, 7.569], [1.497, 6.606, 9.047], [10.572, 10.448, 0.681], [10.379, 4.99, 10.484], [4.014, 3.836, 8.756], [8.486, 9.277, 10.002], [3.447, 8.22, 10.173], [1.644, 3.101, 0.264], [0.846, 8.181, 3.647], [2.933, 1.348, 10.234], [2.549, 9.644, 1.859], [5.194, 8.691, 6.709], [3.465, 1.454, 2.18], [3.201, 9.867, 5.01], [6.779, 6.513, 9.111], [8.148, 5.749, 5.88], [0.147, 1.285, 9.38], [0.188, 9.195, 8.75], [6.575, 2.171, 1.761], [8.866, 0.225, 8.236], [8.945, 2.072, 5.139], [4.611, 1.872, 6.965], [6.143, 1.475, 4.46], [3.438, 7.289, 5.026], [6.471, 8.484, 1.119], [6.737, 0.093, 6.578], [3.366, 1.523, 4.596], [10.299, 4.427, 4.91], [9.75, 9.428, 2.716], [4.24, 6.53, 2.581], [2.749, 4.03, 6.373], [8.106, 3.821, 0.722], [6.313, 1.087, 9.196], [10.116, 6.544, 7.877], [1.963, 5.657, 4.052], [4.188, 6.318, 8.267], [8.532, 6.742, 0.235], [10.819, 4.875, 2.102], [1.749, 6.277, 6.656], [2.446, 1.74, 8.015], [6.858, 3.695, 9.349], [9.456, 3.929, 7.64], [6.081, 9.01, 9.142], [6.407, 8.28, 4.021]], "Ta": [[4.39, 1.575, 8.959], [10.643, 1.171, 4.469], [7.012, 2.262, 10.73], [7.533, 1.891, 3.33], [10.128, 10.552, 9.566], [8.813, 3.925, 5.93], [0.695, 9.208, 1.952], [3.1, 10.794, 3.285]]}}, "structure_relaxed_by_dft": {"cubic_cell_side_angstrom": 10.847, "positions_angstrom": {"Al": [[9.159, 7.208, 6.496], [1.568, 7.137, 5.039], [6.019, 4.2, 4.766], [0.951, 4.623, 0.613], [10.135, 8.831, 4.473], [3.926, 5.804, 4.103], [3.912, 5.47, 1.311], [0.709, 4.51, 3.72], [3.268, 2.901, 3.307], [10.423, 5.011, 8.724], [7.415, 6.745, 4.32], [3.352, 2.433, 0.686], [9.087, 0.02, 1.69], [1.497, 2.328, 9.463], [6.417, 9.376, 2.614], [6.156, 1.692, 6.161], [2.001, 7.264, 10.582], [0.757, 7.725, 7.752]], "Nb": [[2.646, 2.262, 6.208], [4.709, 8.677, 4.987], [7.319, 9.96, 7.951], [8.967, 5.265, 1.337], [2.602, 5.25, 7.954], [3.996, 8.63, 8.476], [7.241, 7.94, 10.377], [5.603, 5.084, 9.244]], "O": [[0.109, 7.983, 6.002], [10.065, 10.474, 5.153], [4.118, 10.519, 8.561], [8.14, 6.031, 2.803], [1.099, 0.175, 3.356], [1.172, 4.043, 8.656], [7.517, 10.725, 2.589], [0.685, 7.845, 0.709], [2.34, 5.742, 0.533], [8.155, 8.497, 7.261], [1.497, 2.974, 3.625], [5.804, 5.936, 4.754], [3.629, 3.823, 1.8], [4.327, 4.001, 4.276], [0.827, 1.779, 5.933], [4.857, 9.949, 3.189], [6.753, 3.391, 6.225], [8.81, 7.767, 4.796], [5.191, 5.475, 0.109], [8.4, 0.928, 0.171], [9.483, 1.454, 2.766], [7.426, 3.749, 3.777], [4.976, 2.398, 10.663], [2.442, 8.569, 7.576], [1.475, 6.595, 9.061], [10.566, 10.419, 0.686], [10.372, 4.973, 10.492], [4.007, 3.926, 8.718], [8.496, 9.226, 10.015], [3.412, 8.209, 10.199], [1.661, 3.091, 0.255], [0.845, 8.188, 3.674], [2.91, 1.314, 10.204], [2.55, 9.611, 1.856], [5.222, 8.674, 6.721], [3.46, 1.444, 2.165], [3.225, 9.873, 5.023], [6.782, 6.51, 9.028], [8.139, 5.746, 5.882], [0.128, 1.294, 9.375], [0.176, 9.18, 8.757], [6.518, 2.12, 1.722], [8.821, 0.208, 8.227], [8.917, 2.087, 5.113], [4.607, 1.886, 6.949], [6.129, 1.501, 4.424], [3.44, 7.298, 5.036], [6.49, 8.477, 1.124], [6.701, 0.098, 6.537], [3.376, 1.524, 4.585], [10.295, 4.427, 4.916], [9.743, 9.435, 2.742], [4.241, 6.522, 2.577], [2.748, 4.069, 6.36], [8.114, 3.758, 0.761], [6.325, 1.042, 9.164], [10.091, 6.546, 7.882], [1.963, 5.671, 4.055], [4.166, 6.395, 8.267], [8.478, 6.655, 0.214], [10.817, 4.853, 2.115], [1.726, 6.298, 6.662], [2.449, 1.765, 7.993], [6.864, 3.685, 9.351], [9.45, 3.923, 7.659], [6.059, 8.98, 9.158], [6.423, 8.292, 4.022]], "Ta": [[4.373, 1.487, 8.919], [10.633, 1.192, 4.46], [7.003, 2.231, 10.705], [7.529, 1.897, 3.289], [10.093, 10.545, 9.559], [8.806, 3.929, 5.946], [0.696, 9.19, 1.957], [3.104, 10.776, 3.284]]}}, "run_times": ["melt and quench on the learned potential PET-MAD-S 1.6 (with VASP's single points, to correct its pressure), 6 runs (101 to 102 atoms): 6,308 to 7,668 s each on 4 vCPUs (AMD EPYC).", "r²SCAN+rVV10 relaxation in VASP, 6 runs (101 to 102 atoms): 296 to 1,251 s each on 16 vCPUs (AMD EPYC, Intel Xeon).", "r²SCAN response to a field in VASP, 4 runs (101 to 102 atoms): 1,608 to 3,224 s each on 16 vCPUs (AMD EPYC).", "r²SCAN+rVV10 force constants in VASP, 4 runs (101 to 102 atoms): 556 to 885 s each on 16 vCPUs (AMD EPYC).", "r²SCAN+rVV10 elastic constants in VASP, 6 runs (101 to 102 atoms): 670 to 1,829 s each on 16 vCPUs (AMD EPYC, Intel Xeon).", "HSE06 levels in VASP, 4 runs (101 to 102 atoms): 201 to 316 s each on 16 vCPUs (AMD EPYC).", "r²SCAN optical spectrum in VASP, 4 runs (101 to 102 atoms): 441 to 820 s each on 16 vCPUs (AMD EPYC, Intel Xeon)."]}